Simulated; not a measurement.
{"formula": "Sc8Ge3SiTe4", "space_group": "R-3m", "property": "Bader charges", "method": {"name": "r²SCAN, with Bader's analysis of the density", "program": "our DFT code", "known_error": "In our tests on over 100 crystals, our DFT code's and VASP's mean charges of an element differed by 0.01 e in the median, and by about 0.3 e at most, in perchlorates, where our DFT code's match a calculation with all the electrons."}, "notes": ["A Bader charge is not an oxidation state: in a salt it's usually smaller, and in an alloy it also counts how the atoms share the space.", "Our own script averages the atoms' charges, and gives any maximum of the density on a bond between two like atoms of a non-metal or metalloid to those atoms.", "Electrons between the atoms, as in an electride, count as an atom's unless the density has a maximum there.", "The values leave out spin–orbit coupling."], "structure": {"cell": {"a": 8.013, "c": 20.133}, "sites": [["Sc", "6c", 0, 0, 0.239], ["Sc", "18h", 0.1663, 0.8337, 0.5722], ["Ge", "9d", 0.5, 0, 0.5], ["Si", "3b", 0, 0, 0.5], ["Te", "3a", 0, 0, 0], ["Te", "9e", 0.5, 0, 0]], "relaxed_in": "r²SCAN", "starting_structure": "a calculated one from the Alexandria database"}, "values": {"mean_charges_e": {"Sc": 1.6, "Ge": -1.9, "Si": -1.93, "Te": -1.3}, "mean_basin_volumes_Å3": {"Sc": 11.9, "Ge": 32.2, "Si": 32.1, "Te": 37.2}}, "ground_state": {"method": "r²SCAN", "program": "our DFT code", "energy_above_hull_meV_per_atom": 29, "magnetic_order": "none"}, "run_times": {"this_property": ["Our DFT code, r²SCAN single point with Bader charges (16 atoms, 700 k-points): 24 s on 16 vCPUs (AMD EPYC)."]}}